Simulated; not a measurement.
{"formula": "Mg14NiCrO16", "space_group": "P4/mmm", "property": "relaxed structure and formation energy", "method": {"name": "r²SCAN+U (U = 2.4 eV on Ni and 1 eV on Cr)", "program": "dft", "known_error": "On oxides and halides with a U in our tests, it missed measured formation enthalpies by 0.03 eV per atom and volumes by 1% on average. Its competing phases and elements may have used any of our builds. Put on one zero, their energies agreed within 0.13 meV per atom in nine of ten, but about one magnetic run in fifty ended in another state."}, "notes": ["A learned potential took the relaxation's first steps, and DFT finished it. No distortion of lower symmetry was looked for, except any that an order of spins or orbitals brings, so the crystal may be unstable against one.", "The hull is built from a list of measured and predicted phases of these elements, in the same method. Most of those were relaxed by a learned potential and then loosely by DFT, which in a few left the potential's cell as it was.", "The energies of the metals with a U, and of O₂, F₂ and Cl₂, each have a shift that is fitted to measured formation enthalpies.", "The states at the Fermi level are averaged over about 0.1 eV.", "A label such as Mg1 counts that element's sites, in the structure's order.", "The formation energy is relative to hcp Mg, Ni's fitted energy, Cr's fitted energy and O₂'s fitted energy.", "Our list of phases has no other structure of this formula, so none was compared.", "The relaxed crystal is itself among the listed phases, one from the Materials Project.", "r²SCAN+U can choose the wrong magnetic order, or give one to a crystal that really has none."], "caution": "Some of these results are doubtful; see the notes after them.", "structure": {"cell": {"a": 8.388, "c": 4.256}, "sites": [["Mg", "2e", 0, 0.5, 0.5], ["Mg", "4k", 0.2473, 0.2473, 0.5], ["Mg", "4l", 0.2473, 0, 0], ["Mg", "4n", 0.2493, 0.5, 0], ["Ni", "1b", 0, 0, 0.5], ["Cr", "1d", 0.5, 0.5, 0.5], ["O", "1a", 0, 0, 0], ["O", "1c", 0.5, 0.5, 0], ["O", "2f", 0, 0.5, 0], ["O", "4j", 0.2503, 0.2503, 0], ["O", "4m", 0.2552, 0, 0.5], ["O", "4o", 0.2517, 0.5, 0.5]], "relaxed_in": "r²SCAN+U (U = 2.4 eV on Ni and 1 eV on Cr)", "before_relaxation": {"source": "a calculated one from the Materials Project", "space_group": "P4/mmm", "cell": {"a": 8.498, "c": 4.305}, "sites": [["Mg", "2e", 0, 0.5, 0.5], ["Mg", "4k", 0.2471, 0.2471, 0.5], ["Mg", "4l", 0.2473, 0, 0], ["Mg", "4n", 0.2488, 0.5, 0], ["Ni", "1b", 0, 0, 0.5], ["Cr", "1d", 0.5, 0.5, 0.5], ["O", "1a", 0, 0, 0], ["O", "1c", 0.5, 0.5, 0], ["O", "2f", 0, 0.5, 0], ["O", "4j", 0.2505, 0.2505, 0], ["O", "4m", 0.2553, 0, 0.5], ["O", "4o", 0.2514, 0.5, 0.5]]}}, "values": {"formation_energy_eV_per_atom": -2.837, "energy_above_hull_meV_per_atom": 61, "band_gap_eV": 0.0, "states_at_fermi_level_per_eV_per_atom": 0.03, "unenhanced_sommerfeld_coefficient_mJ_per_K2_per_mol_of_atoms": 0.07, "density_g_per_cm3": 3.92, "volume_Å3_per_atom": 9.36, "magnetic_order": "ferromagnetic", "kind_of_order_is_decided_in_this_method": false, "net_moment_μB_per_formula_unit": 5.34, "dimensions_of_bonding": 3, "is_polar": false, "nearest_neighbours_Å": {"Mg–O": 2.05, "Cr–O": 2.08, "Ni–O": 2.13}, "neighbours": {"Mg1, Mg2, Mg3 and Mg4": "6 O at 2.05 to 2.13 Å [MgO₆ octahedron]", "Ni": "6 O (2 at 2.13 and 4 at 2.14 Å) [NiO₆ octahedron]", "Cr": "6 O (4 at 2.08 and 2 at 2.13 Å) [CrO₆ octahedron]", "O1": "4 Mg at 2.07 Å and 2 Ni at 2.13 Å", "O2": "4 Mg at 2.10 Å and 2 Cr at 2.13 Å", "O3 and O4": "6 Mg at 2.09 to 2.13 Å", "O5": "5 Mg (1 at 2.05, 2 at 2.08 and 2 at 2.13 Å) and 1 Ni at 2.14 Å", "O6": "1 Cr at 2.08 Å and 5 Mg (1 at 2.11, 2 at 2.12 and 2 at 2.13 Å)"}, "shortest_distances_of_other_pairs_Å": {"Mg–Ni": 2.93, "Mg–Mg": 2.93, "Mg–Cr": 2.99}, "lowest_mixture_of_other_formulas": [{"formula": "MgO", "space_group": "Fm-3m", "share_of_atoms": 0.75, "formation_energy_eV_per_atom": -3.047, "structure_is_from": "the Materials Project"}, {"formula": "Mg3NiO4", "space_group": "Pm-3m", "share_of_atoms": 0.125, "formation_energy_eV_per_atom": -2.607, "structure_is_from": "the Materials Project"}, {"formula": "MgCr2O4", "space_group": "Fd-3m", "share_of_atoms": 0.109, "formation_energy_eV_per_atom": -2.621, "structure_is_from": "the Materials Project"}, {"formula": "Ni", "share_of_atoms": 0.016}], "energy_above_that_mixture_meV_per_atom": 61}, "notes_on_the_results": {"notes": ["Through its 6 O, each Mg shares edges with 10 to 12 Mg, 0 to 2 Ni and 0 to 2 Cr, and corners with 2 to 6 Mg (Mg–O–Mg 176 to 180°), 0 to 2 Ni and 0 to 2 Cr. Through its 6 O, Ni shares edges with 12 Mg, and corners with 4 Mg and 2 Ni (Ni–O–Ni 180°). Through its 6 O, Cr shares edges with 12 Mg, and corners with 4 Mg and 2 Cr (Cr–O–Cr 180°).", "The lowest calculated mixture of competing phases rests on the fitted energy of Ni, with which that metal's compounds are usually off by 0.1 eV for each of its atoms, and seldom by over 0.3. Alloys and other metal-rich compounds of Ni are left out in r²SCAN+U, and one of them might lower the mixture.", "The magnetic order is undecided, since the lowest states are too close to rank with confidence.", "Occupations of the d shells' natural orbitals, out of 1 for each spin, with U = 1 eV on Cr and 2.4 eV on Ni: Ni, majority 1.00 × 5 and minority 0.99 × 3, 0.45, 0.11; Cr, majority 1.00 × 2, 0.99, 0.77, 0.25 and minority 0.18, 0.15, 0.07 × 3.", "The electrons with a U may settle in several states, and this is the lowest that a search found in this cell.", "Its Fermi level lies about 1.6 eV above a gap of about 1.0 eV, with 1 electron between them for every 32 atoms.", "The crystal comes out as a metal with its U, which suits insulators: a U favours moments, and an order of charges or orbitals that would open a gap can be missed."]}, "run_times": {"relaxation_and_ground_state": ["The learned potential PET-OMat, first guess at the structure, which DFT may not use (32 atoms): 13 s on 4 vCPUs (AMD EPYC).", "r²SCAN+U single point, 4 runs (32 atoms, spin-polarised): from 36 s to 62 s (both of those: 32 k-points) on 4 vCPUs (Intel Xeon), summing to 2.9 min.", "r²SCAN+U single point, 13 runs (spin-polarised): from 5 s (32 atoms, 90 k-points, light settings) to 39 s (128 atoms, 24 k-points, light settings) on 16 vCPUs, summing to 5.8 min.", "r²SCAN+U search for the lowest filling of the orbitals, 2 runs (32 atoms, 8 k-points, spin-polarised, light settings): 43 s to 2.1 min each on 4 vCPUs (Intel Xeon).", "r²SCAN+U relaxation, 2 runs (spin-polarised): 21 s (32 atoms, 160 k-points, 6 steps) and 75 s (64 atoms, 5×5×5 k-mesh, 7 steps) on 16 vCPUs (AMD EPYC).", "r²SCAN+U single point (32 atoms, 90 k-points, light settings): 45 s on 4 vCPUs (Intel Xeon).", "r²SCAN+U single point with band energies (32 atoms, 704 k-points, bands at 103 k-points, spin-polarised): 48 s on 16 vCPUs (AMD EPYC).", "Together these used 2.6 vCPU-hours."]}}